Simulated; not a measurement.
{"formula": "Sc6AsN2S3", "space_group": "C2/m", "property": "electric field gradients and quadrupole couplings", "method": {"name": "r²SCAN", "program": "dft", "known_error": "In our tests on 74 crystals, 83 quadrupole couplings of various elements lay typically 10% from the measured ones, and within 25% four times in five, though small ones can be far off."}, "notes": ["The gradients are for atoms at rest. Vzz is the tensor's principal value of largest size. A coupling is the size of eQVzz/h, for the isotope's tabulated quadrupole moment Q (Stone, IAEA, INDC(NDS)-0833, 2021). A site's number counts its element's sites in the structure's order."], "caution": "Some of these results are doubtful; see the notes after them.", "structure": {"cell": {"a": 15.638, "b": 3.512, "c": 7.224, "beta": 104.17}, "sites": [["Sc", "4i", 0.1735, 0, 0.1293], ["Sc", "4i", 0.1806, 0, 0.5629], ["Sc", "4i", 0.4768, 0, 0.7316], ["As", "2a", 0, 0, 0], ["N", "4i", 0.3284, 0, 0.6594], ["S", "2c", 0, 0, 0.5], ["S", "4i", 0.3374, 0, 0.1689]], "relaxed_in": "r²SCAN", "starting_structure": "a calculated one from the Alexandria database"}, "values": {"sites": {"Sc1": {"Vzz_1e21_V_per_m2": -2.08, "asymmetry": 0.0, "isotope": "45Sc", "quadrupole_coupling_size_MHz": 11.1, "highest_NQR_line_MHz": 2.38}, "Sc2": {"Vzz_1e21_V_per_m2": -0.73, "asymmetry": 0.91, "isotope": "45Sc", "quadrupole_coupling_size_MHz": 3.9, "highest_NQR_line_MHz": 0.761}, "Sc3": {"Vzz_1e21_V_per_m2": 1.46, "asymmetry": 0.67, "isotope": "45Sc", "quadrupole_coupling_size_MHz": 7.76, "highest_NQR_line_MHz": 1.58}, "As": {"Vzz_1e21_V_per_m2": 1.11, "asymmetry": 0.87, "Vzz_axis": "along a", "isotope": "75As", "quadrupole_coupling_size_MHz": 8.35, "highest_NQR_line_MHz": 4.67}, "N": {"Vzz_1e21_V_per_m2": -1.04, "asymmetry": 0.43, "isotope": "14N", "quadrupole_coupling_size_MHz": 0.516, "highest_NQR_line_MHz": 0.442}, "S1": {"Vzz_1e21_V_per_m2": 2.78, "asymmetry": 0.36, "isotope": "33S", "quadrupole_coupling_size_MHz": 4.67, "highest_NQR_line_MHz": 2.38}, "S2": {"Vzz_1e21_V_per_m2": 2.03, "asymmetry": 0.25, "isotope": "33S", "quadrupole_coupling_size_MHz": 3.41, "highest_NQR_line_MHz": 1.72}}}, "ground_state": {"method": "r²SCAN", "program": "dft", "energy_above_hull_meV_per_atom": 106, "magnetic_order": "none"}, "notes_on_the_results": {"notes": ["At As, a coarser mesh of k-points changes the gradient by 9%.", "By Löwdin's projections, As's p orbital along the axis of Vzz holds 1.39 electrons, and the two across it 1.37 each on average. These counts move charge from anions to cations, so they compare only between sites with like neighbours, and to about 0.03 electron. In our tests an imbalance of under 0.2 electron followed the gradient poorly.", "At Sc1, Sc2, Sc3, N, S1 and S2, a coarser mesh of k-points may change the gradient by up to a quarter, or by 0.04 × 10²¹ V/m² where it is small.", "Where the asymmetry is near 1, Vzz's sign and axis say little."]}, "run_times": {"this_property": ["r²SCAN single point with electric field gradients, 2 runs (12 atoms): 12 s (525 k-points) and 21 s (972 k-points) on 16 vCPUs (AMD EPYC).", "r²SCAN single point (12 atoms, 525 k-points): 11 s on 16 vCPUs (AMD EPYC).", "Together these used 12 vCPU-minutes."]}}